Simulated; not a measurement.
{"formula": "Ca4Sn3GeN8", "space_group": "R-3m", "property": "electric field gradients and quadrupole couplings", "method": {"name": "r²SCAN", "program": "dft", "known_error": "In our tests on 74 crystals, 83 quadrupole couplings of various elements lay typically 10% from the measured ones, and within 25% four times in five, though small ones can be far off."}, "notes": ["The gradients are for atoms at rest. Vzz is the tensor's principal value of largest size. A coupling is the size of eQVzz/h, for the isotope's tabulated quadrupole moment Q (Stone, IAEA, INDC(NDS)-0833, 2021). A site's number counts its element's sites in the structure's order.", "Spin–orbit coupling is left out, which can move the gradients at and beside Sn. In our tests it moved some heavy elements' by next to nothing, and Bi's in Bi₂Se₃ by over half.", "The remaining notes are on the crystal's structure and ground state.", "The gap in r²SCAN is typically 20 to 30% too narrow, by our tests."], "values": {"sites": {"Ca1": {"Vzz_1e21_V_per_m2": -0.93, "asymmetry": 0.0, "isotope": "43Ca", "quadrupole_coupling_size_MHz": 0.922, "highest_NQR_line_MHz": 0.197}, "Ca2": {"Vzz_1e21_V_per_m2": -1.82, "asymmetry": 0.25, "isotope": "43Ca", "quadrupole_coupling_size_MHz": 1.8, "highest_NQR_line_MHz": 0.382}, "Sn": {"Vzz_1e21_V_per_m2": 2.13, "asymmetry": 0.09}, "Ge": {"Vzz_1e21_V_per_m2": 1.15, "asymmetry": 0.0, "isotope": "73Ge", "quadrupole_coupling_size_MHz": 5.45, "highest_NQR_line_MHz": 0.908}, "N1": {"Vzz_1e21_V_per_m2": -2.23, "asymmetry": 0.0, "Vzz_axis": "along c", "isotope": "14N", "quadrupole_coupling_size_MHz": 1.1, "highest_NQR_line_MHz": 0.827}, "N2": {"Vzz_1e21_V_per_m2": -2.93, "asymmetry": 0.75, "Vzz_axis": "at 68° to its shortest bond (to Ge)", "isotope": "14N", "quadrupole_coupling_size_MHz": 1.45, "highest_NQR_line_MHz": 1.35}}}, "structure": {"cell": {"a": 6.531, "c": 16.426}, "sites": [["Ca", "3a", 0, 0, 0], ["Ca", "9e", 0.5, 0, 0], ["Sn", "9d", 0.5, 0, 0.5], ["Ge", "3b", 0, 0, 0.5], ["N", "6c", 0, 0, 0.2392], ["N", "18h", 0.1616, 0.8384, 0.5708]], "relaxed_in": "r²SCAN", "starting_structure": "a calculated one from the Alexandria database"}, "ground_state": {"method": "r²SCAN", "program": "dft", "energy_above_hull_meV_per_atom": 102, "magnetic_order": "none"}, "notes_on_the_results": {"notes": ["By Löwdin's projections, N1's p orbital along the axis of Vzz holds 1.52 electrons, and the two across it 1.42 each on average; N2's p orbital along the axis of Vzz holds 1.53 electrons, and the two across it 1.40 each on average. These counts move charge from anions to cations, so they compare only between sites with like neighbours, and to about 0.03 electron. In our tests an imbalance of under 0.2 electron followed the gradient poorly."]}, "run_times": {"this_property": ["r²SCAN single point with electric field gradients (16 atoms, 6×6×6 k-mesh): 14 s on 4 vCPUs (AMD EPYC).", "r²SCAN single point (16 atoms, 6×6×6 k-mesh): 18 s on 4 vCPUs (AMD EPYC).", "Together these used 2.1 vCPU-minutes."]}}